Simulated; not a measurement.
{"formula": "CsNa2Cu3P2", "space_group": "R-3m", "property": "band gap", "method": {"name": "HSE06, without phonons or spin–orbit coupling, but for the values that name the coupling", "program": "dft", "known_error": "In our tests on 80 compounds of Cu or Ag, HSE06 missed the measured gap by 0.35 eV on average, and was usually too narrow."}, "notes": ["Coordinates of k are in the reciprocal axes of the conventional cell."], "values": {"band_gap_eV": 1.13, "gap_type": "direct", "valence_top_at": "zone-boundary point k = (0, 0, 1.5)", "conduction_bottom_at": "zone-boundary point k = (0, 0, 1.5)", "least_direct_gap_eV": 1.13, "band_gap_with_spin_orbit_eV": 1.12}, "structure": {"cell": {"a": 5.228, "c": 23.025}, "sites": [["Cs", "3a", 0, 0, 0], ["Na", "6c", 0, 0, 0.4293], ["Cu", "9d", 0.5, 0, 0.5], ["P", "6c", 0, 0, 0.2391]], "relaxed_in": "r²SCAN", "starting_structure": "a calculated one, made by putting other elements into a structure from the Materials Project or the Crystallography Open Database and relaxing it with the learned potential PET-OMat"}, "ground_state": {"method": "r²SCAN", "program": "dft", "energy_above_hull_meV_per_atom": 0, "band_gap_eV": 0.53, "magnetic_order": "none"}, "notes_on_the_results": {"notes": ["The gap with spin–orbit coupling is HSE06's, less the 0.01 eV that the coupling takes from the gap in r²SCAN on this structure."]}, "run_times": {"this_property": ["HSE06 single point with band energies (8 atoms, 108 k-points, bands at 1 k-point): 23 s on 16 vCPUs (Intel Xeon).", "r²SCAN+SOC single point with band energies (8 atoms, 108 k-points, with a search for the band edges over many further k-points): 13 s on 16 vCPUs (Intel Xeon).", "Together these used 9.6 vCPU-minutes.", "Of these, the runs added for a study of the band edges with spin–orbit coupling (methods run: r²SCAN+SOC) used 3.5 vCPU-minutes.", "A calculation may also rest on runs that weren't added for it."]}}